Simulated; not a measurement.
{"formula": "Er2CrS4", "space_group": "Pca2_1", "property": "band gap", "method": {"name": "HSE06, without phonons or spin–orbit coupling", "program": "our DFT code", "known_error": "In our tests on 44 magnetic insulators of 3d metals, HSE06 missed the measured gap, mostly an edge of absorption, by 0.7 eV on average, and was usually too wide."}, "notes": ["Real 4f levels can lie within the gap, and absorb light below it.", "HSE06 can open a false gap in a magnetic chalcogenide, pnictide or intermetallic compound of V, Cr, Fe, Co or Ni that is really a metal, or make a real gap far too wide: in one of our tests three times the measured one.", "The remaining notes are on the crystal's structure and ground state.", "Er is calculated as trivalent, with its 4f electrons held in the core, so their moment and levels are left out. Its PAW file is pslibrary's, regenerated with an added f projector that was set by agreement with VASP.", "r²SCAN can choose the wrong magnetic order, or give one to a crystal that really has none.", "r²SCAN puts the magnetic metals Cr, Fe and Co too low in energy beside many of their compounds, so this crystal's energy above the hull may be too high."], "caution": "The crystal's structure or ground state is in some doubt; see the notes after the results.", "structure": {"cell": {"a": 12.497, "b": 7.452, "c": 12.477}, "sites": [["Er", "4a", 0.1076, 0.1132, 0], ["Er", "4a", 0.1286, 0.6146, 0.3608], ["Er", "4a", 0.1343, 0.8649, 0.6963], ["Er", "4a", 0.135, 0.3649, 0.693], ["Cr", "4a", 0.11, 0.6149, 0.9932], ["Cr", "4a", 0.1272, 0.1166, 0.3637], ["S", "4a", 0.0087, 0.1166, 0.8081], ["S", "4a", 0.0287, 0.6151, 0.5551], ["S", "4a", 0.0266, 0.6173, 0.8171], ["S", "4a", 0.0513, 0.1168, 0.5476], ["S", "4a", 0.2095, 0.1138, 0.1873], ["S", "4a", 0.2116, 0.6157, 0.1638], ["S", "4a", 0.2253, 0.8543, 0.9146], ["S", "4a", 0.2386, 0.3508, 0.9081]], "relaxed_in": "r²SCAN", "starting_structure": "a measured one from the Crystallography Open Database"}, "values": {"band_gap_eV": 1.19, "gap_type": "direct", "valence_top_at": "Γ", "conduction_bottom_at": "Γ", "least_direct_gap_eV": 1.19}, "ground_state": {"method": "r²SCAN", "program": "our DFT code", "energy_above_hull_meV_per_atom": 24, "band_gap_eV": 0.29, "magnetic_order_without_4f_moments": "antiferromagnetic"}, "notes_on_the_results": {"notes": ["The remaining notes are on the crystal's structure and ground state.", "Calculated moments can open a gap as narrow as this crystal's in one that is really a metal, as r²SCAN's do in TaSe₂, though a real gap may also be wider."]}, "run_times": {"this_property": ["Our DFT code, HSE06 single point with band energies (56 atoms, 4 k-points, bands at 6 k-points, spin-polarised): 70 min on 32 vCPUs (Intel Xeon)."]}}